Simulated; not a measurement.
{"formula": "CoPdF6", "space_group": "R-3", "property": "electronic permittivity and Born charges", "method": {"name": "HSE06 perturbation theory, with the ions held, on the structure from r²SCAN+U (U = 2.3 eV on Co), in its magnetic order", "program": "dft", "known_error": "In our tests of HSE06 on 15 magnetic insulators, beside four in which it gave no value or didn't finish, the electronic permittivity was typically 6% from the measured one, and no crystal's mean error was much over 10%, except in two compounds of Eu, whose values were 20 and 51% too high."}, "notes": ["The indices and the reflectance, at normal incidence, hold well below the gap and above the vibrations, and the polarisability is by Clausius and Mossotti's relation. A single permittivity is a mean over directions, and the single index and the reflectance follow from the mean electronic permittivity. The principal indices are listed lowest first, and the birefringence is their spread.", "Tensors have x along a and y in the plane of a and b, and a Born tensor is that of the atom at its site's listed position, with a row for each direction of the field.", "The structure's stability wasn't tested in HSE06.", "The remaining notes are on the crystal's structure and ground state.", "In our tests on five chlorides and bromides, the gap in r²SCAN with a U was up to 1.5 eV too narrow. We have tested no fluoride, whose gap may be several eV too narrow.", "r²SCAN+U can choose the wrong magnetic order, or give one to a crystal that really has none."], "caution": "Some of these results are doubtful; see the notes after them.", "values": {"electronic_permittivity": 3.91, "refractive_index": 1.98, "principal_refractive_indices": [1.943, 1.943, 2.043], "birefringence": 0.1, "reflectance_below_the_gap": 0.108, "electronic_polarisability_Å3_per_formula_unit": 11.4, "electronic_permittivity_tensor": [[3.78, 0, 0], [0, 3.78, 0], [0, 0, 4.17]], "born_charges_e": [{"site": "Co", "mean": 2.34, "tensor": [[2.11, -0.54, 0], [0.54, 2.11, 0], [0, 0, 2.8]]}, {"site": "Pd", "mean": 3.45, "tensor": [[3.35, 0.44, 0], [-0.44, 3.35, 0], [0, 0, 3.65]]}, {"site": "F", "mean": -0.96, "tensor": [[-0.96, -0.45, 0.65], [-0.48, -0.86, 0.55], [0.58, 0.51, -1.07]]}]}, "structure": {"cell": {"a": 4.966, "c": 13.575}, "sites": [["Co", "3a", 0, 0, 0], ["Pd", "3b", 0, 0, 0.5], ["F", "18f", 0.0077, 0.3573, 0.2486]], "relaxed_in": "r²SCAN+U (U = 2.3 eV on Co)", "starting_structure": "a calculated one from the Alexandria database"}, "ground_state": {"method": "r²SCAN+U", "program": "dft", "energy_above_hull_meV_per_atom": 0, "magnetic_order": "ferromagnetic"}, "notes_on_the_results": {"notes": ["Where the gap without exact exchange is narrow or closed, as it is here, HSE06's electronic permittivity can be far off."]}, "run_times": {"this_property": ["HSE06 single point (8 atoms, 4×4×4 k-mesh, spin-polarised): 38 s on 16 vCPUs (Intel Xeon).", "HSE06 DFPT permittivity and Born charges with their ground state (8 atoms, 4×4×4 k-mesh, further k-points of its own for the field's response, spin-polarised): 3.1 min on 16 vCPUs (Intel Xeon).", "Together these used 59 vCPU-minutes."]}}